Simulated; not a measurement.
{"formula": "K4ZnBi2", "space_group": "C222_1", "property": "Bader charges", "method": {"name": "r²SCAN+rVV10, with Bader's analysis of the density", "program": "our DFT code", "known_error": "In our tests on over 100 crystals, our DFT code's and VASP's mean charges of an element differed by 0.01 e in the median, and by about 0.3 e at most, in perchlorates, where our DFT code's match a calculation with all the electrons."}, "notes": ["A Bader charge is not an oxidation state: in a salt it's usually smaller, and in an alloy it also counts how the atoms share the space.", "Our own script averages the atoms' charges, and gives any maximum of the density on a bond between two like atoms of a non-metal or metalloid to those atoms.", "The values leave out spin–orbit coupling.", "The remaining notes are on the crystal's structure and ground state.", "The ground state's two gaps alone don't show whether spin–orbit coupling has inverted the bands.", "Without spin–orbit coupling, the gap in r²SCAN+rVV10 of a compound of Pb, Bi or Po can be far wider than the real one, as it is in PbTe and Bi₂Te₃.", "With spin–orbit coupling a gap in r²SCAN+rVV10 is usually too narrow, unless the bands are inverted, so it needn't be nearer the real one than the gap without."], "structure": {"cell": {"a": 6.237, "b": 10.455, "c": 17.098}, "sites": [["K", "4a", 0.1148, 0, 0], ["K", "4b", 0, -0.0011, 0.25], ["K", "8c", 0.1035, 0.3352, 0.8954], ["Zn", "4b", 0, 0.3353, 0.25], ["Bi", "8c", 0.1127, 0.326, 0.107]], "relaxed_in": "r²SCAN+rVV10", "starting_structure": "a measured one from the Crystallography Open Database"}, "values": {"mean_charges_e": {"K": 0.74, "Zn": -0.16, "Bi": -1.4}, "mean_basin_volumes_Å3": {"K": 26.4, "Zn": 35.3, "Bi": 68.6}}, "ground_state": {"method": "r²SCAN+rVV10", "program": "our DFT code", "energy_above_hull_meV_per_atom": 0, "magnetic_order": "none"}, "run_times": {"this_property": ["Our DFT code, r²SCAN+rVV10 single point with Bader charges (14 atoms, 72 k-points): 68 s on 4 vCPUs (AMD EPYC)."]}}